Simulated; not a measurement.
{"formula": "Si0.933Nb0.067C", "space_group": "F-43m", "property": "random alloy", "of": {"alloy": "Si1-xNbxC", "x": 0.067}, "method": {"name": "r²SCAN on a special quasirandom cell of 60 atoms, at 0 K and without the entropy of mixing; the gap is HSE06's without spin–orbit coupling, from that cell's highest filled level to its lowest empty one", "program": "The DFT code, and icet 4.0 for the arrangement", "known_error": "In our one test on a magnet of a 4d or 5d metal HSE06's gap was about 2 eV wider than the measured one, and in 44 magnetic insulators of 3d metals it missed by 0.7 eV on average."}, "notes": ["The gap is that of one small arrangement, whose outermost levels may lie on a few atoms, so it can differ in a larger cell.", "In our tests two codes' mixing energies differed by up to 1.3 meV per atom, which here would be 0.04 eV in the interaction parameter.", "HSE06 can hold up the moments of an open d shell, and open a false gap in a compound that is really a metal, or make a real gap far too wide.", "The cell holds only 2 Nb atoms, so it is a rough stand-in for a random alloy.", "The distances are means over each shared site's 4 nearest atoms."], "caution": "Some of these results are doubtful; see the notes after them.", "structure": {"cell": {"a": 4.395}, "sites": [[{"Si": 0.933, "Nb": 0.067}, "4a", 0, 0, 0], ["C", "4c", 0.25, 0.25, 0.25]], "relaxed_in": "r²SCAN", "starting_structure": "one between the relaxed SiC and NbC, both begun in the structure of SiC, which is a measured one from the Crystallography Open Database"}, "values": {"band_gap_eV": 0.54, "mixing_energy_meV_per_atom": 80.0, "interaction_parameter_eV_per_shared_site": 2.571, "formation_energy_eV_per_atom": -0.206, "net_spin_moment_μB_per_atom": 0.03, "mean_sizes_of_spin_moments_in_atomic_spheres_μB": {"Nb": 0.34}, "density_g_per_cm3": 3.48, "volume_Å3_per_atom": 10.61, "volume_above_vegards_law_percent": 0.5, "mean_nearest_neighbour_distances_Å": {"Si–C": 1.89, "Nb–C": 2.08}}, "ground_state": {"method": "r²SCAN", "program": "dft", "energy_above_hull_meV_per_atom": 117}, "notes_on_the_results": {"notes": ["Among measured and predicted phases the hull is of SiC (P6_3mc), Nb6C5 (C2/m) and C, and lies 37 meV per atom below the end members in this structure, from which the mixing energy is taken.", "Neither end member was found to have moments, and the cell was started with parallel spins on Nb. Another cell, which was started without spin, gave a mixing energy of 81.5 meV per atom, at x = 0.0667. No other start was tried, so a lower state may exist.", "The structure is the supercell's average, in SiC's symmetry, and the atoms lie up to 0.29 Å from its sites. A learned potential took the relaxation's first steps, and DFT finished it.", "The formation energy is relative to diamond Si, bcc Nb and graphite."]}, "run_times": {"this_property": ["r²SCAN single point, 2 runs (2 atoms): 6 s (12×12×12 k-mesh) and 9 s (432 k-points, spin-polarised) on 4 vCPUs (Intel Xeon).", "r²SCAN relaxation (2 atoms, 432 k-points, 4 steps): 5 s on 4 vCPUs (Intel Xeon).", "r²SCAN single point with band energies, 4 runs (2 atoms, 432 k-points): from 3 s (bands at 4 k-points) to 6 s (bands at 23 k-points) on 4 vCPUs (Intel Xeon), summing to 19 s.", "The learned potential PET-MAD, first guess at the structure, which DFT may not use (2 atoms): 13 s on 4 vCPUs (AMD EPYC).", "r²SCAN single point, 5 runs (2 atoms): from 5 s (7×7×7 k-mesh, spin-polarised) to 6 s (12×12×12 k-mesh, light settings) on 4 vCPUs (AMD EPYC), summing to 28 s.", "r²SCAN single point, 2 runs (60 atoms, 378 k-points): 3.2 min and 6.8 min (spin-polarised) on 16 vCPUs (AMD EPYC).", "r²SCAN relaxation, 6 runs (2 atoms): from 6 s (11×11×11 k-mesh, 2 steps) to 13 s (15×15×15 k-mesh, spin-polarised, 4 steps) on 4 vCPUs (AMD EPYC), summing to 58 s.", "r²SCAN relaxation, 2 runs (60 atoms, 80 k-points): 43 s (4 steps) and 2.9 min (spin-polarised, 6 steps) on 16 vCPUs (AMD EPYC).", "r²SCAN single point with band energies (2 atoms, 12×12×12 k-mesh, bands at 232 k-points): 6 s on 4 vCPUs (AMD EPYC).", "r²SCAN single point with band energies, 2 runs (60 atoms, 378 k-points, spin-polarised): 5.5 min (bands at 7 k-points) and 8.2 min (bands at 155 k-points) on 16 vCPUs (AMD EPYC).", "The learned potential PET-OMat, relaxations of the shaken end members, with the choice of their supercell (60 atoms): 28 s on 4 vCPUs (AMD EPYC).", "icet and the learned potential PET-OMat, search for a special quasirandom structure, and its relaxation to start DFT from (60 atoms): 39 s on 4 vCPUs (AMD EPYC).", "r²SCAN relaxation, unconverged (60 atoms, 80 k-points, 6 steps): 1.8 min on 16 vCPUs (AMD EPYC).", "HSE06 single point with band energies, 2 runs (60 atoms, 18 k-points, spin-polarised): 2.4 min (bands at 5 k-points) and 2.8 min (bands at 7 k-points) on 32 vCPUs (AMD EPYC).", "HSE06 single point (60 atoms, 18 k-points, spin-polarised): 2.1 min on 32 vCPUs (AMD EPYC).", "Together these used 12 vCPU-hours.", "Its runs, timed or not, include those on its pure end members."]}}